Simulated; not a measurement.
{"formula": "Nb2Pd6Pt", "space_group": "C2/m", "property": "electric field gradients and quadrupole couplings", "method": {"name": "r²SCAN", "program": "our DFT code", "known_error": "These runs use's own PAW data, which differ from the ground state's."}, "notes": ["The gradients are for atoms at rest. Vzz is the tensor's principal value of largest size. A coupling is the size of eQVzz/h, for the isotope's tabulated quadrupole moment Q (Stone, IAEA, INDC(NDS)-0833, 2021). A site's number counts its element's sites in the structure's order.", "Spin–orbit coupling is left out, which can move the gradients at and beside Pt. In our tests it moved some heavy elements' by next to nothing, and Bi's in Bi₂Se₃ by over half.", "We haven't compared a gradient at Pt with measurement, so the known error doesn't cover it."], "caution": "Some of these results are doubtful; see the notes after them.", "values": {"sites": {"Nb": {"Vzz_1e21_V_per_m2": 1.3, "asymmetry": 0.89, "isotope": "93Nb", "quadrupole_coupling_size_MHz": 10.0, "highest_NQR_line_MHz": 1.56}, "Pd1": {"Vzz_1e21_V_per_m2": 7.64, "asymmetry": 0.74, "isotope": "105Pd", "quadrupole_coupling_size_MHz": 122, "highest_NQR_line_MHz": 33.6}, "Pd2": {"Vzz_1e21_V_per_m2": -4.53, "asymmetry": 0.66, "isotope": "105Pd", "quadrupole_coupling_size_MHz": 72.3, "highest_NQR_line_MHz": 20.2}, "Pd3": {"Vzz_1e21_V_per_m2": -3.78, "asymmetry": 0.82, "isotope": "105Pd", "quadrupole_coupling_size_MHz": 60.4, "highest_NQR_line_MHz": 16.5}, "Pt": {"Vzz_1e21_V_per_m2": -19.2, "asymmetry": 0.47, "Vzz_axis": "along a"}}}, "structure": {"cell": {"a": 11.924, "b": 3.888, "c": 6.313, "beta": 108.59}, "sites": [["Nb", "4i", 0.4403, 0, 0.677], ["Pd", "4i", 0.1047, 0, 0.6633], ["Pd", "4i", 0.2211, 0, 0.3375], ["Pd", "4i", 0.3351, 0, 0.9982], ["Pt", "2a", 0, 0, 0]], "relaxed_in": "r²SCAN", "starting_structure": "a calculated one from the Alexandria database"}, "ground_state": {"method": "r²SCAN", "program": "our DFT code", "energy_above_hull_meV_per_atom": 56, "magnetic_order": "none"}, "repeats": [{"of": "a calculation of field gradients", "report": ["Electric field gradients at Pt, by VASP in r²SCAN, for the crystal at rest. Vzz is the tensor's principal value of largest size, in 10²¹ V/m², and η its asymmetry. Every atom is held where it was in our DFT code's calculation of the field gradients.", "Pt: Vzz = −16.9 along a and η = 0.55.", "Vzz at other sites: Nb +1.33, Pd1 +6.89, Pd2 −3.90, Pd3 −3.20 (with η = 0.89, so of unsure sign).", "Spin–orbit coupling is left out, which can move the gradients at and beside Pt.", "The number of sites follows from the structure, which the repeat holds, so it isn't checked.", "In our repeats of about 150 crystals, VASP's gradients of over 10²¹ V/m² at Os to Hg differed in size from those of our DFT code by a median 19%, and were the larger four times in five."]}], "notes_on_the_results": {"notes": ["By Löwdin's projections in our DFT code, Pt's d orbitals hold 8.95 electrons, and dxy + dx²−y² − (dxz + dyz)/2 − dz² is −0.11, with z along the axis of Vzz. These counts move charge from anions to cations, so they compare only between sites with like neighbours, and to about 0.03 electron. A positive imbalance makes Vzz more positive, but uneven p orbitals, which aren't counted, often outweigh it.", "The gradient at Pd1, Pd2, Pd3 and Pt is what is left of large parts that cancel. In our repeats of gradients over 0.3 × 10²¹ V/m² that passed our other checks, our DFT code's and VASP's sizes differed by over a quarter at 3 of 36 sites of Pd.", "At Nb, Pd1, Pd2 and Pd3, a coarser mesh of k-points may change the gradient by up to a quarter, or by 0.04 × 10²¹ V/m² where it is small.", "Where the asymmetry is near 1, Vzz's sign and axis say little."]}, "run_times": {"this_property": ["Our DFT code, r²SCAN single point with electric field gradients (9 atoms, 3,087 k-points): 42 s on 16 vCPUs (Intel Xeon).", "Our DFT code, r²SCAN single point with electric field gradients on a coarser k-mesh as a check (9 atoms, 1,470 k-points): 81 s on 4 vCPUs (Intel Xeon).", "Our DFT code, r²SCAN single point (9 atoms, 720 k-points): 19 s on 16 vCPUs (AMD EPYC).", "Together these used 22 vCPU-minutes."]}}